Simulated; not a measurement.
{"formula": "Sr5W3O14", "space_group": "Cc", "property": "surface energy and band edges", "of": {"face": "(1 1 1)", "terminations": ["O (out of 3 O), with 2 O at 0.57 Å beneath it as cut", "2 O (out of 3 O), with O at 0.29 Å and O at 0.39 Å beneath it as cut"]}, "method": {"name": "r²SCAN on a slab", "program": "dft"}, "notes": ["The cut shares one plane's atoms unevenly between the two sides, and a face that ends in a whole plane can have very different values.", "The slab's two sides differ, so its energy and stress are their means, and any pair of numbers is in the order of the terminations.", "The slab is bare and stoichiometric. A learned potential (PET-OMat) chose its cut.", "The values leave out spin–orbit coupling.", "The remaining notes are on the crystal's structure and ground state.", "The crystal's structure is within 0.1 Å of space group Aea2.", "The gap in r²SCAN is typically 20 to 30% too narrow, by our tests."], "caution": "Some of these results are doubtful; see the notes after them.", "structure": {"cell": {"a": 10.821, "b": 10.727, "c": 10.876, "beta": 89.99}, "sites": [["Sr", "4a", 0, 0.0003, 0], ["Sr", "4a", -0.0001, 0.5004, 0.0533], ["Sr", "4a", 0.0041, 0.2516, 0.278], ["Sr", "4a", 0.2417, 0.2637, 0.5362], ["Sr", "4a", 0.241, 0.2364, 0.0174], ["W", "4a", 0.2428, 0.4916, 0.7743], ["W", "4a", 0.2428, 0.0086, 0.779], ["W", "4a", 0.484, 0.25, 0.2766], ["O", "4a", 0.0111, 0.2049, 0.6122], ["O", "4a", 0.011, 0.2952, 0.941], ["O", "4a", 0.1266, 0.1275, 0.8214], ["O", "4a", 0.1267, 0.3724, 0.7321], ["O", "4a", 0.1522, 0.431, 0.4026], ["O", "4a", 0.1528, 0.0682, 0.1505], ["O", "4a", 0.1703, 0.3878, 0.168], ["O", "4a", 0.1709, 0.1121, 0.3854], ["O", "4a", 0.336, 0.39, 0.8854], ["O", "4a", 0.3364, 0.1103, 0.6681], ["O", "4a", 0.3531, 0.4316, 0.6521], ["O", "4a", 0.3535, 0.0695, 0.9011], ["O", "4a", 0.3748, 0.1286, 0.2324], ["O", "4a", 0.3746, 0.3712, 0.3209]], "relaxed_in": "r²SCAN", "starting_structure": "a calculated one from the Materials Project", "slab": {"atoms": 132, "thickness_A": 18.7, "surface_cell": {"a": 7.62, "b": 13.28, "gamma": 90.3}}}, "values": {"mean_surface_energy_J_per_m2": null, "ionisation_energy_eV": null, "electron_affinity_eV": null}, "ground_state": {"method": "r²SCAN", "program": "dft", "energy_above_hull_meV_per_atom": 68, "magnetic_order": "none"}, "notes_on_the_results": {"notes": ["As cut, the slab has an electric field inside, from a polar cut or from charge that passes between its sides, and it wasn't relaxed. Another termination of this face needn't have one. Such a field tilts a slab's levels, and makes its energy depend on its thickness. So its figures are unreliable, and none is given as a value.", "The cut breaks 11.9 Sr–O (2.41 to 2.98 Å) and 3.0 W–O (1.82 to 2.11 Å) bonds per nm², besides 3.0 Sr–O (3.16 to 3.23 Å) contacts, for the two new faces together."], "on_the_method": {"known_error": "None applies, since it gives no value."}}, "run_times": {"this_property": ["The learned potential PET-OMat, first guess at the structure, which DFT may not use (44 atoms): 13 s on 4 vCPUs (Intel Xeon).", "The learned potential PET-OMat, screening and relaxations of candidate slabs, 5 runs: from 4.3 min (at most 128 atoms, 1 face) to 23 min (at most 200 atoms, 7 faces) on 16 vCPUs (AMD EPYC), summing to 51 min.", "r²SCAN single point, 22 runs: from 13 s (44 atoms, 4 k-points, cell with vacuum) to 21 min (132 atoms, 40 k-points, cell with vacuum) on 16 vCPUs, summing to 1.7 h.", "r²SCAN single point (44 atoms, 20 k-points): 71 s on 4 vCPUs (Intel Xeon 6975P-C).", "r²SCAN single point (44 atoms, 440 k-points): 6.2 min on 16 vCPUs (AMD EPYC).", "r²SCAN relaxation in a fixed cell, 6 runs (cell with vacuum): from 49 s (44 atoms, 9 k-points, 8 steps) to 4.9 min (88 atoms, 20 k-points, 6 steps) on 16 vCPUs, summing to 12 min.", "r²SCAN single point with band energies, 4 runs: from 15 s (44 atoms, 16 k-points, bands at 1 k-point) to 3.1 min (88 atoms, 9 k-points, bands at 20 k-points, cell with vacuum) on 16 vCPUs (Intel Xeon), summing to 6.3 min.", "HSE06 single point with band energies (44 atoms, 18 k-points, bands at 1 k-point): 64 s on 32 vCPUs (Intel Xeon).", "HSE06 single point, 2 runs (44 atoms, 4 k-points, cell with vacuum): 53 to 54 s each on 16 vCPUs (Intel Xeon).", "Together these used 49 vCPU-hours.", "These runs were for 7 cuts of its faces together."]}}